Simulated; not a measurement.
{"formula": "BaLaCuTe2Se", "space_group": "Cmcm", "property": "Bader charges", "method": {"name": "r²SCAN+rVV10, with Bader's analysis of the density", "program": "our DFT code", "known_error": "In our tests on over 100 crystals, our DFT code's and VASP's mean charges of an element differed by 0.01 e in the median, and by about 0.3 e at most, in perchlorates, where our DFT code's match a calculation with all the electrons."}, "notes": ["A Bader charge is not an oxidation state: in a salt it's usually smaller, and in an alloy it also counts how the atoms share the space.", "Our own script averages the atoms' charges, and gives any maximum of the density on a bond between two like atoms of a non-metal or metalloid to those atoms.", "The values leave out spin–orbit coupling.", "The remaining notes are on the crystal's structure and ground state.", "r²SCAN+rVV10 puts Cu's and Ag's filled d levels too high, so such a compound's gap is typically 0.6 to 1.1 eV too narrow, and can close.", "With spin–orbit coupling a gap in r²SCAN+rVV10 is usually too narrow, so it needn't be nearer the real one than the gap without."], "structure": {"cell": {"a": 4.448, "b": 14.692, "c": 11.268}, "sites": [["Ba", "4c", 0, 0.272, 0.25], ["La", "4a", 0, 0, 0], ["Cu", "4c", 0, 0.5324, 0.25], ["Te", "8f", 0, 0.3542, 0.5698], ["Se", "4c", 0, 0.9379, 0.25]], "relaxed_in": "r²SCAN+rVV10", "starting_structure": "a calculated one from the Open Quantum Materials Database"}, "values": {"mean_charges_e": {"Ba": 1.42, "La": 1.74, "Cu": 0.21, "Te": -1.1, "Se": -1.18}, "mean_basin_volumes_Å3": {"Ba": 28.0, "La": 22.1, "Cu": 16.7, "Te": 42.4, "Se": 32.5}}, "ground_state": {"method": "r²SCAN+rVV10", "program": "our DFT code", "energy_above_hull_meV_per_atom": 7, "magnetic_order": "none"}, "run_times": {"this_property": ["Our DFT code, r²SCAN+rVV10 single point with Bader charges (12 atoms, 120 k-points): 46 s on 4 vCPUs (AMD EPYC)."]}}